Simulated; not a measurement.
{"formula": "Zr5RuSb3", "space_group": "P6_3/mcm", "property": "shifts of the vibrations at Γ with pressure", "method": {"name": "harmonic modes at Γ, from force constants by perturbation theory in r²SCAN, in cells with 2% less and more volume, with the shape and atoms relaxed", "program": "The DFT code, with our own scripts for the modes and their slopes", "known_error": "In our only test on a metal, Sb, the slope was nearly twice the measured one, while in 14 insulators without moments, half of 62 measured slopes, all under 10 cm⁻¹ per GPa, were met within 0.4."}, "notes": ["A Grüneisen parameter is −d ln ν/d ln V, and a slope is that times the frequency over the bulk modulus, both at zero pressure and 0 K.", "A line whose frequency is imaginary or zero is given no shift.", "Under 50 cm⁻¹ neither a Grüneisen parameter nor a slope counts as a value, since a small error in the forces can change them much.", "In our tests, two codes' Grüneisen parameters differed by up to 0.15 for lines above 170 cm⁻¹, and mostly by up to 0.4 for those from 90 to 150, and none under 90 was compared. For a line near 90 cm⁻¹ that pressure softens fast, they were −5.9 and −4.4.", "A negative frequency is an imaginary one.", "The k-points can move a metal's low modes far: in our tests a denser mesh raised one by half in one metal, and made a large imaginary one real in another.", "The values leave out spin–orbit coupling."], "caution": "Some of these results are doubtful; see the notes after them.", "structure": {"cell": {"a": 8.688, "c": 5.871}, "sites": [["Zr", "4d", "1/3", "2/3", 0], ["Zr", "6g", 0.2546, 0, 0.25], ["Ru", "2b", 0, 0, 0], ["Sb", "6g", 0.6057, 0, 0.25]], "relaxed_in": "r²SCAN", "starting_structure": "a calculated one from the Materials Project"}, "values": {"highest_mode_slope_cm-1_per_GPa": null, "highest_mode_gruneisen_parameter": null, "least_gruneisen_parameter_of_modes_from_50_cm-1": null, "modes": [{"frequency_cm-1": -50, "symmetry": "E1u", "allowed_in": "infrared", "gruneisen_parameter": null, "slope_cm-1_per_GPa": null, "kinetic_energy_and_motion": "Zr 64%, Ru 33%"}, {"frequency_cm-1": 39, "symmetry": "B1u", "allowed_in": "neither Raman nor infrared", "gruneisen_parameter": null, "slope_cm-1_per_GPa": null, "kinetic_energy_and_motion": "Zr 47%, Sb 34%, Ru 19%"}, {"frequency_cm-1": 47, "symmetry": "E2u", "allowed_in": "neither Raman nor infrared", "gruneisen_parameter": null, "slope_cm-1_per_GPa": null, "kinetic_energy_and_motion": "Zr 64%, Sb 28%"}, {"frequency_cm-1": 64, "symmetry": "A2u", "allowed_in": "infrared", "gruneisen_parameter": null, "slope_cm-1_per_GPa": null, "kinetic_energy_and_motion": "Ru 73%, Zr 23%"}, {"frequency_cm-1": 88, "symmetry": "E1g", "allowed_in": "Raman", "gruneisen_parameter": null, "slope_cm-1_per_GPa": null, "kinetic_energy_and_motion": "Zr 64%, Sb 36%"}, {"frequency_cm-1": 91, "symmetry": "A2g", "allowed_in": "neither Raman nor infrared", "gruneisen_parameter": null, "slope_cm-1_per_GPa": null, "kinetic_energy_and_motion": "Zr 55%, Sb 45%"}, {"frequency_cm-1": 94, "symmetry": "E2g", "allowed_in": "Raman", "gruneisen_parameter": null, "slope_cm-1_per_GPa": null, "kinetic_energy_and_motion": "Zr 56%, Sb 44%"}, {"frequency_cm-1": 107, "symmetry": "E2u", "allowed_in": "neither Raman nor infrared", "gruneisen_parameter": null, "slope_cm-1_per_GPa": null, "kinetic_energy_and_motion": "Sb 68%, Zr 22%; stretches Zr–Sb"}, {"frequency_cm-1": 107, "symmetry": "E1u", "allowed_in": "infrared", "gruneisen_parameter": null, "slope_cm-1_per_GPa": null, "kinetic_energy_and_motion": "Sb 55%, Zr 44%"}, {"frequency_cm-1": 111, "symmetry": "B1g", "allowed_in": "neither Raman nor infrared", "gruneisen_parameter": null, "slope_cm-1_per_GPa": null, "kinetic_energy_and_motion": "Zr 100%"}, {"frequency_cm-1": 113, "symmetry": "B2u", "allowed_in": "neither Raman nor infrared", "gruneisen_parameter": null, "slope_cm-1_per_GPa": null, "kinetic_energy_and_motion": "Zr 71%, Sb 29%"}, {"frequency_cm-1": 117, "symmetry": "E1g", "allowed_in": "Raman", "gruneisen_parameter": null, "slope_cm-1_per_GPa": null, "kinetic_energy_and_motion": "Zr 63%, Sb 37%; stretches Zr–Sb"}, {"frequency_cm-1": 121, "symmetry": "B2g", "allowed_in": "neither Raman nor infrared", "gruneisen_parameter": null, "slope_cm-1_per_GPa": null, "kinetic_energy_and_motion": "Sb 55%, Zr 45%"}, {"frequency_cm-1": 123, "symmetry": "A2u", "allowed_in": "infrared", "gruneisen_parameter": null, "slope_cm-1_per_GPa": null, "kinetic_energy_and_motion": "Sb 56%, Zr 44%; stretches Zr–Sb"}, {"frequency_cm-1": 128, "symmetry": "A1g", "allowed_in": "Raman", "gruneisen_parameter": null, "slope_cm-1_per_GPa": null, "kinetic_energy_and_motion": "Sb 83%, Zr 17%"}, {"frequency_cm-1": 134, "symmetry": "E2g", "allowed_in": "Raman", "gruneisen_parameter": null, "slope_cm-1_per_GPa": null, "kinetic_energy_and_motion": "Zr 66%, Sb 34%"}, {"frequency_cm-1": 137, "symmetry": "E2g", "allowed_in": "Raman", "gruneisen_parameter": null, "slope_cm-1_per_GPa": null, "kinetic_energy_and_motion": "Zr 60%, Sb 40%"}, {"frequency_cm-1": 141, "symmetry": "A2u", "allowed_in": "infrared", "gruneisen_parameter": null, "slope_cm-1_per_GPa": null, "kinetic_energy_and_motion": "Zr 83%, Ru 17%"}, {"frequency_cm-1": 147, "symmetry": "B1u", "allowed_in": "neither Raman nor infrared", "gruneisen_parameter": null, "slope_cm-1_per_GPa": null, "kinetic_energy_and_motion": "Sb 59%, Ru 31%"}, {"frequency_cm-1": 148, "symmetry": "B2g", "allowed_in": "neither Raman nor infrared", "gruneisen_parameter": null, "slope_cm-1_per_GPa": null, "kinetic_energy_and_motion": "Zr 55%, Sb 45%; stretches Zr–Sb"}, {"frequency_cm-1": 159, "symmetry": "E2u", "allowed_in": "neither Raman nor infrared", "gruneisen_parameter": null, "slope_cm-1_per_GPa": null, "kinetic_energy_and_motion": "Zr 90%; stretches Zr–Sb"}, {"frequency_cm-1": 160, "symmetry": "A2g", "allowed_in": "neither Raman nor infrared", "gruneisen_parameter": null, "slope_cm-1_per_GPa": null, "kinetic_energy_and_motion": "Zr 53%, Sb 47%; stretches Zr–Sb"}, {"frequency_cm-1": 162, "symmetry": "B2u", "allowed_in": "neither Raman nor infrared", "gruneisen_parameter": null, "slope_cm-1_per_GPa": null, "kinetic_energy_and_motion": "Sb 71%, Zr 29%; stretches Zr–Sb"}, {"frequency_cm-1": 163, "symmetry": "E2g", "allowed_in": "Raman", "gruneisen_parameter": null, "slope_cm-1_per_GPa": null, "kinetic_energy_and_motion": "Zr 62%, Sb 38%; stretches Zr–Sb"}, {"frequency_cm-1": 167, "symmetry": "E2u", "allowed_in": "neither Raman nor infrared", "gruneisen_parameter": null, "slope_cm-1_per_GPa": null, "kinetic_energy_and_motion": "Ru 75%, Zr 24%"}, {"frequency_cm-1": 167, "symmetry": "E1u", "allowed_in": "infrared", "gruneisen_parameter": null, "slope_cm-1_per_GPa": null, "kinetic_energy_and_motion": "Sb 52%, Zr 39%; stretches Zr–Sb"}, {"frequency_cm-1": 181, "symmetry": "E1g", "allowed_in": "Raman", "gruneisen_parameter": null, "slope_cm-1_per_GPa": null, "kinetic_energy_and_motion": "Zr 73%, Sb 27%; stretches Zr–Sb"}, {"frequency_cm-1": 182, "symmetry": "E2g", "allowed_in": "Raman", "gruneisen_parameter": null, "slope_cm-1_per_GPa": null, "kinetic_energy_and_motion": "Zr 56%, Sb 44%; stretches Zr–Sb"}, {"frequency_cm-1": 183, "symmetry": "E1u", "allowed_in": "infrared", "gruneisen_parameter": null, "slope_cm-1_per_GPa": null, "kinetic_energy_and_motion": "Zr 51%, Sb 40%; stretches Zr–Sb"}, {"frequency_cm-1": 204, "symmetry": "A1g", "allowed_in": "Raman", "gruneisen_parameter": null, "slope_cm-1_per_GPa": null, "kinetic_energy_and_motion": "Zr 83%, Sb 17%"}, {"frequency_cm-1": 204, "symmetry": "E1u", "allowed_in": "infrared", "gruneisen_parameter": null, "slope_cm-1_per_GPa": null, "kinetic_energy_and_motion": "Zr 52%, Ru 37%"}, {"frequency_cm-1": 225, "symmetry": "B1u", "allowed_in": "neither Raman nor infrared", "gruneisen_parameter": null, "slope_cm-1_per_GPa": null, "kinetic_energy_and_motion": "Ru 49%, Zr 44%"}, {"frequency_cm-1": 247, "symmetry": "B1u", "allowed_in": "neither Raman nor infrared", "gruneisen_parameter": null, "slope_cm-1_per_GPa": null, "kinetic_energy_and_motion": "Zr 99%"}, {"frequency_cm-1": 251, "symmetry": "A2g", "allowed_in": "neither Raman nor infrared", "gruneisen_parameter": null, "slope_cm-1_per_GPa": null, "kinetic_energy_and_motion": "Zr 92%; stretches Zr–Sb"}], "bulk_modulus_GPa": 117, "percent_change_of_axes_for_1_percent_of_volume": {"a": 0.32, "c": 0.36}}, "ground_state": {"method": "r²SCAN", "program": "dft", "energy_above_hull_meV_per_atom": 82, "magnetic_order": "none"}, "notes_on_the_results": {"notes": ["In frozen waves, with the same functional and other k-points, the mode nearest to the one at 50i cm⁻¹ lies at 38i, so that frequency is doubtful.", "If it's really a metal, free electrons largely hide the infrared lines.", "An imaginary frequency means that in r²SCAN the crystal would distort along that vibration. Moving the atoms along the vibration at 50i cm⁻¹ would lower the space group to Ama2 or Amm2, or further, depending on how its components are combined.", "No shift counts as a value, since the structure is unstable as calculated.", "Its harmonic spectrum, by frozen waves, has a mode of 61i cm⁻¹ at L, so the crystal may distort at 0 K, and all of this is for the undistorted structure."]}, "run_times": {"this_property": ["r²SCAN relaxation in a fixed cell, 5 runs (18 atoms, 324 k-points): from 17 s (2 steps) to 44 s (4 steps) on 16 vCPUs, summing to 2.1 min.", "r²SCAN DFPT Γ-point phonons with their ground state, 3 runs (18 atoms, 324 k-points): 32 to 39 min each on 16 vCPUs (AMD EPYC), summing to 1.8 h.", "Together these used 29 vCPU-hours."]}}